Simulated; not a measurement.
{"film": "amorphous In–Ga–Zn oxide (In:Ga:Zn = 2:2:1)", "defect": "one added H", "method": "Plane-wave PAW DFT in VASP 6.6.1, with the potentials In_d, Ga_d_GW, Zn, O and H, at 450 eV, in a periodic amorphous cell of about 72 metal atoms, made self-consistent at the one k-point (¼, ¼, ¼). Each run begins with a rough one in PBEsol, which in a charged cell gives a BRMIX warning, as it starts from neutral atoms. Every run is a single point at a structure that r²SCAN relaxed in our DFT code, in a cell that a learned potential had quenched. A defect's structure is a minimum from a search about one site. It needn't be the lowest there, nor its charge the stable one. The cell has one defect for about 100 O, and a uniform background cancels any charge. Its O are matched to the perfect film's by the least movement, which also names any vacant site, and a distance from the defect is from the nearest of that site and its H. r²SCAN and LAK are meta-GGAs, and HSE06 is a screened hybrid. A shift is a core electron's binding energy, as XPS sees it, less its element's mean in the perfect cell. An initial-state shift has no hole, and is that of the depth of r²SCAN's 1s level, for the metals too. A shift with the hole comes from the cost in total energy of taking an electron from one atom's O 1s, In 3d, Ga 2p or Zn 2p shell and out of the cell, while the valence electrons relax, without spin, and the atoms and the other core electrons are held. That cost less the 1s level's depth is set against its mean over eight O, or two atoms of that metal, drawn at random from the perfect cell, and the difference is added to the initial-state shift. A defect's cell is aligned with the perfect one on the levels of the half of the atoms that lie furthest from the defect. The atoms described are any hydroxyl's O, the nearest metal to any H on metal and, where electrons are trapped, the nearby metal or pair of metals whose spheres gain most s electrons in r²SCAN. Beside an H, those must also match the metals that hold the electrons in our DFT code. If that leaves no O or no metal, the most changed one is added, which is that within 4 Å whose 1s level the defect moves most, up or down. In, Ga and Zn count as bonded to O within 2.65, 2.35 and 2.5 Å, and to H within 2.45, 2.2 and 2.25, and H to O within 1.3.", "film's_making": "The film is modelled by 8 cubic, periodic and stoichiometric cells of 168 atoms, with no surface and no hydrogen of their own. A learned potential cooled each from a melt, at 10 K/ps from 1,900 to 700 K, at no pressure. r²SCAN relaxed the cells to zero pressure, though a cube keeps a shear stress of about 1 GPa, and aged them: it put a vacancy (neutral, and +2) or a proton at each O, or a hydride beside each metal atom, relaxed, undid that and relaxed again, and kept any form that was over 0.04 eV lower with no O–O or metal–metal bond. A wider search can still find lower ones. A sputtered or ALD film isn't made so, and its structure may differ.", "known_errors": "An initial-state shift can have the wrong sign beside a defect: in our first 450 or so defects, r²SCAN's hole added 0.4 to 1.0 eV at a hydroxyl, and took 0.3 to 1.0 eV from a metal with trapped electrons, 0.2 ± 0.1 from a hydride's metal and 0.1 ± 0.2 from an O beside a vacancy. Beside a charged defect that was alone, with no free carriers, the shifts would be roughly 0.2 eV higher for each positive charge and lower for each negative one, which can be 100% of them, and that isn't added. The few drawn atoms leave the zero of the shifts with a hole unsure by about 0.04 eV, or 8% of a shift of 0.5 eV. In five defects' cells, a cutoff of 600 eV or four k-points moved r²SCAN's shifts by at most 0.01 eV, or 2% of their mean size. Between gases, such shifts were within about 5% of those of PySCF with all electrons, though each metal had only two or three gases. No larger cell was tried, and no second code has repeated a film.", "lab_check": "Against hydroxyls' measured O 1s shifts in eight crystalline hydroxides and oxyhydroxides, r²SCAN's were 14% (0.16 eV) off on average, mostly too small, which passes our bar of 25%. LAK's and HSE06's were 12% off. In amorphous InGaZnO₄, ZnGa₂O₄ and ZnAl₂O₄, seven separations of O 1s from a metal's line, less the same in that metal's own oxide, were 92% (0.23 eV) off in r²SCAN, which misses that bar, though the sources themselves scatter by 0.1 to 0.3 eV. The shifts of metal–metal bonds in GaSe and InSe had the right sign and were 33% too small, but are too few for a test. No shift at a vacancy or a hydride was checked.", "series": "XPS shifts: added H atoms in amorphous In–Ga–Zn oxide (In:Ga:Zn = 2:2:1)", "cell": {"name": "cell 7, site 162", "atoms_with_no_defect": "In28 Ga28 Zn14 O98", "side_Å": 12.85, "film's_density_g/cm³": 5.88}, "charge": "−1", "hydrogen_is": "a hydroxyl", "atoms_within_4_Å_of_the_defect_or_described_below,_by_their_numbers_in_this_cell,_xyz_in_Å": "H 168: 0.00 0.00 0.00; O 128: 0.28 -0.77 0.53; O 142: -0.81 1.60 0.05; Zn 66: -0.02 1.56 1.84; In 16: -1.42 -1.96 1.13; O 106: 0.20 -1.68 -2.08; In 24: 1.58 -2.27 -0.47; O 95: 2.09 1.67 0.86; O 162: 0.93 1.31 -2.38; Ga 52: 2.16 1.62 -1.06; O 86: 2.67 -0.24 -1.28; In 15: -2.84 1.12 -0.04; O 155: -2.14 0.24 -2.17; Ga 43: -1.63 -1.55 -2.11; Zn 57: 2.83 -0.01 1.62; O 98: -3.08 -0.71 0.84; Ga 51: 1.49 -0.50 -2.95; Ga 36: -0.79 3.30 -0.69; O 85: 0.11 -3.39 0.85; O 153: -2.02 -2.87 -0.82; O 161: 2.81 -1.98 1.35; In 27: -0.03 -0.18 3.80; In 6: -0.78 1.51 -3.61; O 88: -1.97 -1.54 3.12", "about_this_form": ["Its H is bonded as at charge +1, and metals nearby trap the two further electrons. Except in Ga-rich films with no In, such forms nearly always lie over their site's form at +1 in HSE06, even with the Fermi level at the conduction edge."], "atoms": [{"line": "O 1s of atom 128", "is": "a hydroxyl's O", "neighbours_(and_how_many_O_each_metal_has)": "In at 2.15 Å (5 O), In at 2.22 Å (7 O); H at 0.980 Å", "from_the_defect_Å": 0.98, "in_the_perfect_film": "Zn at 1.91 Å (4 O), In at 2.09 Å (6 O), In at 2.14 Å (5 O)", "moved_from_there_Å": 1.42, "initial-state_shift_in_r²SCAN_eV": 0.06, "of_which_the_change_from_the_perfect_film_eV": 0.13, "shift_with_the_hole_eV": {"r²SCAN": 0.48, "LAK": 0.58, "HSE06": 0.46}}, {"line": "In 3d of atom 27", "is": "a metal with a share of the trapped electrons", "neighbours": "O at 2.08, 2.28, 2.32 and 2.46 Å; nearest metal Zn at 2.61 Å", "from_the_defect_Å": 3.8, "in_the_perfect_film": "O at 2.09, 2.09, 2.15, 2.22, 2.32 and 2.44 Å; nearest metal Ga at 3.14 Å", "moved_from_there_Å": 0.51, "s_electrons_gained_in_r²SCAN": 0.2, "initial-state_shift_in_r²SCAN_eV": 0.09, "of_which_the_change_from_the_perfect_film_eV": -0.07, "shift_with_the_hole_eV": {"r²SCAN": -0.49, "LAK": -0.49, "HSE06": -0.56}}, {"line": "Zn 2p of atom 66", "is": "a metal with a share of the trapped electrons", "neighbours": "O at 1.92, 1.96 and 2.33 Å; nearest metal In at 2.61 Å", "from_the_defect_Å": 2.41, "in_the_perfect_film": "O at 1.87, 1.91, 1.92 and 2.12 Å; nearest metal Ga at 3.07 Å", "moved_from_there_Å": 0.37, "s_electrons_gained_in_r²SCAN": 0.05, "initial-state_shift_in_r²SCAN_eV": 0.42, "of_which_the_change_from_the_perfect_film_eV": 0.67, "shift_with_the_hole_eV": {"r²SCAN": -0.28, "LAK": -0.34, "HSE06": -0.31}}], "other_atoms_within_4_Å": {"columns": "the atom (and its neighbours), its distance from the defect in Å, its initial-state shift in r²SCAN, and the change in that from the perfect film, in eV", "rows": ["O 142 (InGaZn) 1.79 -0.41 0.19", "In 16 (5 O) 2.67 0.21 -0.10", "O 106 (InGa2) 2.68 -0.28 -0.10", "In 24 (7 O, was 6 O) 2.81 0.15 -0.20", "O 95 (Ga2Zn2) 2.81 1.07 -0.09", "O 162 (InGa2) 2.87 -0.49 -0.06", "Ga 52 (4 O) 2.90 0.41 -0.04", "O 86 (InGa2Zn) 2.97 0.14 -0.15", "In 15 (5 O) 3.06 -0.25 -0.04", "O 155 (In3Ga) 3.06 0.03 -0.04", "Ga 43 (4 O) 3.09 0.12 -0.10", "Zn 57 (4 O) 3.26 0.32 0.07", "O 98 (In3) 3.27 -0.29 -0.18", "Ga 51 (6 O) 3.34 -0.41 -0.06", "Ga 36 (4 O) 3.47 -0.25 -0.04", "O 85 (In4) 3.50 -0.10 -0.20", "O 153 (In3Ga) 3.60 0.47 0.01", "O 161 (InGaZn2) 3.70 0.15 -0.11", "In 6 (6 O) 4.00 0.15 -0.19", "O 88 (In4) 4.00 0.22 -0.07"]}, "initial-state_shifts_in_r²SCAN_of_the_cell's_97_O_other_than_a_hydroxyl's": {"mean_change_from_the_perfect_film_of_the_11_within_4_Å_eV": -0.07, "greatest_eV": {"here": 1.1, "at_the_same_sites_in_the_perfect_film": 1.21}, "number_over_+0.8_eV": {"here": 3, "at_the_same_sites_in_the_perfect_film": 3}}, "rough_addition_to_the_shifts_beside_the_defect_if_it_were_alone,_with_no_background_or_free_carriers,_as_a_point_charge_in_the_film's_calculated_static_permittivity_eV": -0.21, "mean_seconds_for_one_hole_on_16_vCPUs,_with_the_last_two_starting_from_r²SCAN's_orbitals": {"the start in PBEsol": 296, "r²SCAN": 495, "LAK": 510, "HSE06": 3200}, "run_times": ["r²SCAN ground state, with core levels and field gradients, in VASP, 2 runs (168 to 169 atoms): 777 to 848 s each on 16 vCPUs (AMD EPYC).", "single points with a core hole in r²SCAN, then LAK, then HSE06, in VASP, 3 runs (169 atoms): 4,049 to 5,070 s each on 16 vCPUs (AMD EPYC, Intel Xeon).", "LAK ground state, with core levels and field gradients, in VASP (169 atoms): 937 s on 16 vCPUs (Intel Xeon).", "HSE06 ground state, with core levels and field gradients, in VASP (169 atoms): 2,482 s on 16 vCPUs (Intel Xeon)."]}